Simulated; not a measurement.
{"fragment": "CH2", "formula": "CH2", "face": "NbSi₂(10-12)", "about": "Part of a network of reactions for the thermal atomic layer deposition of NbSi2 on itself. The slab was cut from the crystal at rev-vdW-DF2's lattice (a = 4.810, c = 6.607 Å), and is 7.6 Å thick, with its lowest 52% of atoms held and Si outermost. In rev-vdW-DF2 it had the lowest surface energy, by only 1 to 3%, of 24 endings of 6 low-index faces that aren't polar, each in its smallest cell, at chemical potentials midway between those of the film's equilibria with its two neighbouring solids. In rev-vdW-DF2's tests of this slab with Cl, CO and an adatom, a finer k-mesh than the energies' moved an energy of adsorption by up to 0.006 eV (0.5%), a wider cell (where the site was the same) by 0.01 eV (1.0%), and more held layers by 0.03 eV (2.5%), where the percentages are of those energies' mean size.", "method": "Plane-wave PAW DFT. rev-vdW-DF2 made the structures and vibrations, from starts that learned potentials proposed, and r²SCAN+rVV10, optB88-vdW and RPBE are single points on those structures. optB88-vdW is close kin to rev-vdW-DF2, so their agreement shows little, and RPBE has no dispersion, so it binds large fragments too weakly. A star marks what is adsorbed. Each fragment is alone in its cell on a clean face, where a film that grows is crowded and rough. Energies are electronic, with no zero-point energy unless they say so. The slab is Nb27Si60, with its lowest 45 atoms held, in a cell of 1.53 nm² by 22.5 Å, with a dipole correction. Its k-mesh is 2×2 shifted for structures and 3×3 shifted for energies, which are extrapolated from a Gaussian smearing of 0.2 eV. Each energy had a search for lower electronic states. rev-vdW-DF2's also tested for a magnet, and the other methods have spin only where it found one. Free molecules and solids were relaxed in rev-vdW-DF2 too, in cells and meshes of their own, and each method has one cutoff for them and the slab. Atoms count as bonded within 1.22 times the sum of their covalent radii plus 0.1 Å, and hollows of different stacking aren't told apart. Wavenumbers are with the slab held still, so by the reduced mass the stretch of a bond to one of its atoms is too low, by up to about half where that atom is much the lighter.", "search": "The learned potential PET-MAD relaxed 32 starts, which were made by docking it at random sites. It then tried 16 changes to the lowest. Another learned potential relaxed 96 more starts. DFT relaxed 5 of the proposed structures.", "known_errors": ["Against 9 binding energies of H, O and small molecules on Ru, Rh and Ir, derived from measurements, the mean absolute error was 0.33 eV (29% of the mean size) in rev-vdW-DF2, 0.49 (43%) in r²SCAN+rVV10, 0.33 (29%) in optB88-vdW and 0.29 (25%) in RPBE. In rev-vdW-DF2, all of them were too strong. RPBE's error is mostly that of NH₃ and two alkanes, which it binds too weakly or not at all. In rev-vdW-DF2, 7 differences between them of over 0.2 eV (0.61 on average) were 25% off, and 100% had the right sign. So rev-vdW-DF2 missed our pass mark (0.2 eV and 25%, with differences under 50% off and 85% right in sign). Trends between faces are barely tested. No measured case had a halogen, a precursor or a large ligand, or was on Mo or a compound.", "A random 75 early fragments were searched again, about three times as hard and from another seed. In rev-vdW-DF2 that found a state over 0.1 eV lower (3% of a mean formation energy) in 6 of them, by at most 0.8 eV. The larger ones among them had had about 50 to 65 starts on PET-MAD, where later ones have 112."], "formation_energy_eV": {"reaction": "CH4(g) → CH2* + H2(g)", "rev-vdW-DF2": 0.44, "r²SCAN+rVV10": 0.43, "optB88-vdW": 0.46, "RPBE": 0.91, "range": "0.48 eV, 86% of their mean size (0.03 eV without RPBE)", "signs": "agree"}, "in_rev-vdW-DF2": {"bonded": "C to 1 Nb and 2 Si; H to 1 Nb", "bonds_to_the_slab_Å": {"C1–Si(s)": [1.91, 1.96], "C1–Nb(s)": [2.52], "H2–Nb(s)": [2.22]}, "own_bonds_Å": {"C1–H2": 1.14, "C1–H3": 1.1}, "bader_charge_e": -1.31, "bader_charges_e": {"C1": -1.4, "H2": 0.01, "H3": 0.09}, "work_function_eV": {"clean": 4.98, "with_it": 4.79}, "d_band_centre_of_the_bonded_atoms_when_clean_eV": 0.59, "largest_move_of_a_slab_atom_Å": 0.51, "wavenumbers_cm-1": "249 475 524 558 736 878 1380 2589 2968", "poses_and_their_eV_above_it_on_the_structures_mesh": [["C to 1 Nb and 2 Si; H to 1 Nb", 0.0], ["C to 2 Nb and 1 Si; H to 1 Nb", 0.09], ["C to 1 Nb and 1 Si", 0.15], ["C to 1 Nb and 1 Si", 0.23], ["C to 2 Si", 0.56]], "structure_Å": "C1 0.00 0.00 0.46; H2 0.61 -0.96 0.45; H3 0.07 0.28 1.53; Nb(s) -0.14 -1.46 -1.58; Si(s) 0.79 1.32 -0.66; Si(s) -1.91 -0.18 0.06"}, "run_times": ["a search for a fragment's poses with the learned potential PET-MAD (90 atoms): 114 s on 16 vCPUs (AMD EPYC).", "relaxations with a learned potential, and not DFT (90 atoms): 12 s on one shared H100.", "rev-vdW-DF2 relaxation of a slab, 6 runs (87 to 90 atoms): 33 to 174 s each on 16 vCPUs (AMD EPYC, Intel Xeon).", "rev-vdW-DF2 single point on a slab, with a search for lower electronic states, 4 runs (87 to 90 atoms): 16 to 190 s each on 16 vCPUs (AMD EPYC).", "r²SCAN+rVV10 single point on a slab, with a search for lower electronic states, 2 runs (87 to 90 atoms): 126 to 198 s each on 16 vCPUs (AMD EPYC, Intel Xeon).", "optB88-vdW single point on a slab, with a search for lower electronic states, 2 runs (87 to 90 atoms): 36 to 130 s each on 16 vCPUs (AMD EPYC, Intel Xeon).", "RPBE single point on a slab, with a search for lower electronic states, 2 runs (87 to 90 atoms): 31 to 128 s each on 16 vCPUs (AMD EPYC, Intel Xeon).", "rev-vdW-DF2 force constants of an adsorbate by finite differences in the DFT code (90 atoms): 202 s on 16 vCPUs (AMD EPYC)."]}